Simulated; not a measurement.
{"formula": "Ag2SeF6", "space_group": "P4_2/mnm", "property": "effective masses", "method": {"name": "r²SCAN without spin–orbit coupling or phonons, as the bare bands' conductivity masses, averaged over each edge's carriers at 300 K", "program": "The DFT code and BoltzTraP2 26.3.1", "known_error": "In our tests against HSE06 with spin–orbit coupling, r²SCAN's mean masses were 8% off for the electrons of 12 semiconductors and 13% off for the holes of nine, which were mostly too light."}, "notes": ["A carrier's mass is the harmonic mean over directions.", "The distance to the next band is the least at one k-point, among the states within 0.1 eV of the edge.", "Spin–orbit coupling splits a degenerate valence top, and can make the holes' density-of-states mass lighter.", "Values are capped at 50 mₑ. A heavier mass is only rough, and the interpolation's noise can make it far too light.", "Coordinates of k are in the reciprocal axes of the conventional cell.", "The remaining notes are on the crystal's structure and ground state.", "r²SCAN puts Cu's and Ag's filled d levels too high, so such a compound's gap is typically 1 to 2 eV too narrow, and can close."], "caution": "Some of these results are doubtful; see the notes after them.", "values": {"electron_mass_mₑ": 1.8, "electron_masses_by_direction_mₑ": {"in the ab plane": 1.2, "along c": "over 50"}, "electron_density_of_states_mass_mₑ": 7.4, "effective_density_of_conduction_states_at_300_K_per_cm3": 5.1e+20, "conduction_bottom_at": "near k = (0.46, 0, 0.12)", "distance_to_the_next_conduction_band_eV": 0.0, "hole_mass_mₑ": 2.7, "hole_masses_by_direction_mₑ": {"in the ab plane": 1.8, "along c": 38}, "hole_density_of_states_mass_mₑ": 6.0, "effective_density_of_valence_states_at_300_K_per_cm3": 3.7e+20, "valence_top_at": "A", "distance_to_the_next_valence_band_eV": 0.0}, "structure": {"cell": {"a": 5.258, "c": 10.411}, "sites": [["Ag", "4e", 0, 0, 0.3397], ["Se", "2a", 0, 0, 0], ["F", "4f", 0.2612, 0.2612, 0], ["F", "8j", 0.3211, 0.3211, 0.3626]], "relaxed_in": "r²SCAN", "starting_structure": "a calculated one from the Open Quantum Materials Database"}, "ground_state": {"method": "r²SCAN", "program": "dft", "energy_above_hull_meV_per_atom": 63, "magnetic_order": "none"}, "notes_on_the_results": {"notes": ["Electrons, whose edge lies at a point near k = (0.46, 0, 0.12): 1.21 mₑ in the ab plane and 53 along c, with a harmonic mean of 1.79. Their density-of-states mass, with all bands and valleys, is 7.44 mₑ. At the edge's own wavevector, the next band lies 0.02 eV higher. Among the states within 0.1 eV of the edge, that vertical distance falls to zero.", "Two bands meet at the valence top, to within 5 meV.", "HSE06 puts the conduction bottom at R, so the electrons' masses may differ from these."]}, "run_times": {"this_property": ["r²SCAN single point with band energies, 2 runs (18 atoms, 36 k-points): 10 s (bands at 2 k-points) and 15 s (bands at 30 k-points) on 4 vCPUs (AMD EPYC).", "r²SCAN single point with band energies, 5 runs (18 atoms, 36 k-points): from 13 s (bands at 81 k-points) to 24 s (bands at 320 k-points) on 16 vCPUs, summing to 84 s.", "BoltzTraP2, band interpolation and Boltzmann transport (18 atoms, 7 bands, 489 irreducible k-points): 14 s on 4 vCPUs (AMD EPYC).", "Together these used 25 vCPU-minutes."]}}